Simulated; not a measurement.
{"formula": "Cu2SnSeS2", "space_group": "Cmc2_1", "property": "phonon spectrum", "method": {"name": "harmonic phonons by finite displacements in r²SCAN", "program": "The DFT code for the forces and phonopy 4.13 for the interpolation, with our own scripts for the force constants and sums", "known_error": "In our tests on crystals that r²SCAN makes metals without moments, the entropy at 298 K was typically 2% from the measured one and at worst 13% too low (13 crystals), the highest optical frequency at Γ, without any longitudinal shift, typically 4% and at worst 14% (14), and the zone's boundary wasn't tested."}, "notes": ["The force constants are from frozen waves at 6 distinct wavevectors, on a superlattice that is at least 12 Å across.", "The electrons are smeared by 0.15 eV, which weakens any anomaly that comes from the Fermi surface.", "The sums over the modes are given whether or not the crystal survives to each temperature, and leave out anharmonicity, thermal expansion and the electrons' part.", "The k-points can move a metal's low modes far: in our tests a denser mesh raised one by half in one metal, and made a large imaginary one real in another.", "An instability that the Fermi surface causes between the calculated wavevectors could be missed, as could a weak one to a uniform strain.", "The Debye temperature is that of a Debye spectrum with the same mean frequency, and can lie far from the usual one, which rests on the sound waves.", "The dispersion's lines are in the reciprocal axes of the conventional cell, and run from Γ up to the wave that doubles the primitive cell. A point with * is interpolated, which is least sure for the lowest branches, and can make a real mode imaginary.", "Wavevectors q are in the reciprocal axes of the conventional cell.", "The values leave out spin–orbit coupling.", "The remaining notes are on the crystal's structure and ground state.", "r²SCAN puts Cu's and Ag's filled d levels too high, so such a compound's gap is typically 0.6 to 1.1 eV too narrow, and can close."], "caution": "Some of these results are doubtful; see the notes after them.", "values": {"has_imaginary_modes": false, "highest_frequency_cm-1": 354, "optical_frequencies_at_gamma_cm-1": [46, 52, 73, 77, 80, 80, 81, 82, 87, 91, 112, 118, 141, 141, 144, 149, 153, 177, 184, 192, 202, 248, 251, 259, 265, 270, 275, 279, 288, 325, 330, 342, 348], "frequencies_at_zone_boundary_cm-1": {"q = (0, 0, 1/2)": [41, 41, 42, 42, 62, 62, 66, 66, 81, 81, 87, 87, 109, 109, 125, 125, 147, 147, 150, 150, 188, 188, 201, 201, 256, 256, 258, 258, 277, 277, 278, 278, 326, 326, 345, 345], "q = (1, 0, 0)": [46, 51, 54, 56, 59, 62, 74, 75, 77, 82, 86, 88, 101, 103, 112, 136, 139, 144, 149, 150, 177, 185, 193, 204, 247, 249, 268, 269, 270, 278, 279, 283, 315, 329, 348, 354], "q = (1/2, 1/2, 0)": [51, 52, 55, 58, 58, 69, 71, 72, 74, 82, 88, 88, 99, 100, 121, 126, 144, 144, 150, 154, 176, 188, 194, 204, 251, 256, 257, 264, 268, 278, 284, 284, 324, 326, 346, 352], "q = (1, 0, 1/2)": [58, 58, 64, 64, 67, 67, 71, 71, 71, 71, 76, 76, 114, 114, 130, 130, 141, 141, 149, 149, 186, 186, 200, 200, 258, 258, 265, 265, 266, 266, 283, 283, 322, 322, 350, 350], "q = (1/2, 1/2, 1/2)": [61, 61, 63, 63, 68, 68, 69, 69, 72, 72, 76, 76, 114, 114, 131, 131, 141, 141, 151, 151, 186, 186, 200, 200, 258, 258, 264, 264, 270, 270, 278, 278, 325, 325, 348, 348]}, "dispersion_cm-1": {"(ζ, 0, 0)": {"ζ = 0": [0, 0, 0, 46, 52, 73, 77, 80, 81, 81, 82, 87, 91, 112, 118, 141, 141, 144, 149, 153, 177, 184, 192, 202, 248, 251, 259, 265, 270, 275, 279, 288, 325, 330, 342, 348], "ζ = 1/2*": [28, 34, 59, 62, 63, 69, 71, 73, 73, 77, 81, 86, 88, 112, 117, 139, 140, 144, 149, 149, 177, 185, 192, 203, 248, 249, 261, 268, 272, 277, 279, 286, 319, 329, 346, 351], "ζ = 1": [46, 51, 54, 56, 59, 62, 74, 75, 77, 82, 86, 88, 101, 103, 112, 136, 139, 144, 149, 150, 177, 185, 193, 204, 247, 249, 268, 269, 270, 278, 279, 283, 315, 329, 348, 354]}, "(0, ζ, 0)": {"ζ = 0": [0, 0, 0, 46, 52, 73, 77, 80, 81, 81, 82, 87, 91, 112, 118, 141, 141, 144, 149, 153, 177, 184, 192, 202, 248, 251, 259, 265, 270, 275, 279, 288, 325, 330, 342, 348], "ζ = 1/2*": [44, 45, 57, 59, 64, 65, 68, 73, 74, 83, 87, 91, 93, 110, 122, 125, 143, 144, 150, 155, 176, 188, 194, 203, 254, 257, 258, 261, 271, 275, 283, 285, 324, 327, 346, 351], "ζ = 1": [46, 51, 54, 56, 59, 62, 74, 75, 77, 82, 86, 88, 101, 103, 112, 136, 139, 144, 149, 150, 177, 185, 193, 204, 247, 249, 268, 269, 270, 278, 279, 283, 315, 329, 348, 354]}, "(0, 0, ζ)": {"ζ = 0": [0, 0, 0, 46, 52, 73, 77, 80, 81, 81, 82, 87, 91, 112, 118, 141, 141, 144, 149, 153, 177, 184, 192, 202, 248, 251, 259, 265, 270, 275, 279, 288, 325, 330, 342, 348], "ζ = 1/4*": [24, 25, 46, 50, 62, 68, 71, 74, 77, 80, 81, 84, 90, 116, 121, 138, 144, 145, 149, 153, 180, 188, 196, 202, 252, 255, 258, 262, 269, 276, 279, 285, 325, 328, 343, 347], "ζ = 1/2": [41, 41, 42, 42, 62, 62, 66, 66, 81, 81, 87, 87, 109, 109, 125, 125, 147, 147, 150, 150, 188, 188, 201, 201, 256, 256, 258, 258, 277, 277, 278, 278, 326, 326, 345, 345]}}, "density_of_states": {"bin_width_cm-1": 20, "percent_of_modes": [0, 1, 8, 20, 6, 5, 5, 11, 1, 7, 3, 0, 6, 12, 4, 0, 5, 6]}, "mean_frequency_cm-1": 170, "mean_frequency_by_element_cm-1": {"Cu": 112, "Sn": 132, "Se": 144, "S": 259}, "debye_temperature_of_the_mean_frequency_K": 325, "widest_gap_cm-1": 43, "branch_groups": [{"branches": 20, "range_cm-1": [0, 155], "kinetic_energy_percent": {"Cu": 54, "Sn": 20, "Se": 17}}, {"branches": 4, "range_cm-1": [175, 204], "kinetic_energy_percent": {"Se": 62, "Sn": 32}}, {"branches": 8, "range_cm-1": [247, 288], "kinetic_energy_percent": {"S": 85, "Cu": 13}}, {"branches": 2, "range_cm-1": [315, 330], "kinetic_energy_percent": {"S": 89, "Sn": 10}}, {"branches": 2, "range_cm-1": [342, 354], "kinetic_energy_percent": {"S": 80, "Sn": 20}}], "zero_point_energy_meV_per_atom": 31.6, "vibrational_free_energy_meV_per_atom": {"50 K": 31, "100 K": 26, "200 K": 5, "298 K": -27, "600 K": -167, "1000 K": -412}, "vibrational_entropy_J_per_K_mol_atoms": {"50 K": 5.0, "100 K": 13.4, "200 K": 26.5, "298 K": 35.5, "600 K": 52.3, "1000 K": 64.9}, "isochoric_heat_capacity_J_per_K_mol_atoms": {"50 K": 8.6, "100 K": 15.7, "200 K": 21.5, "298 K": 23.2, "600 K": 24.5, "1000 K": 24.8}, "isochoric_specific_heat_at_298_K_J_per_g_K": 0.359, "mean_on_site_force_constant_N_per_m": {"Cu": 60, "Sn": 176, "Se": 111, "S": 139}, "rms_displacement_along_one_axis_at_298_K_Å": {"Cu": 0.132, "Sn": 0.102, "Se": 0.102, "S": 0.104}, "rms_displacement_along_one_axis_at_0_K_Å": {"Cu": 0.054, "Sn": 0.04, "Se": 0.043, "S": 0.052}, "rms_displacement_by_axis_at_298_K_Å": {"Cu": {"a": 0.135, "b": 0.133, "c": 0.128}, "Sn": {"a": 0.101, "b": 0.103, "c": 0.101}, "Se": {"a": 0.105, "b": 0.101, "c": 0.099}, "S": {"a": 0.102, "b": 0.105, "c": 0.104}}}, "structure": {"cell": {"a": 11.633, "b": 6.73, "c": 6.45}, "sites": [["Cu", "8b", 0.1802, 0.1549, 0], ["Sn", "4a", 0, 0.3101, 0.4665], ["Se", "4a", 0, 0.3096, 0.8744], ["S", "8b", 0.1775, 0.1559, 0.3555]], "relaxed_in": "r²SCAN", "starting_structure": "a calculated one from the Alexandria database"}, "ground_state": {"method": "r²SCAN", "program": "dft", "energy_above_hull_meV_per_atom": 31, "magnetic_order": "none"}, "notes_on_the_results": {"notes": ["The zone's boundary is listed only where a wave doubles the cell. The softest mode there has 40% of its kinetic energy on Cu, 26% on Sn, 20% on Se and 14% on S, and moves the atoms mostly along a. Cu moves furthest.", "It's calculated as a metal, without LO–TO splitting, so if the real crystal has a gap, the top of each band of modes may be too low."]}, "run_times": {"this_property": ["r²SCAN single point (12 atoms, 256 k-points): 48 s on 4 vCPUs (AMD EPYC).", "r²SCAN single point, 89 runs: from 27 s (12 atoms, 256 k-points) to 84 s (24 atoms, 128 k-points) on 16 vCPUs (AMD EPYC), summing to 89 min.", "phonopy, phonon spectrum and thermal properties from given force constants (12 atoms): 1 s on 4 vCPUs (AMD EPYC).", "phonopy, phonon density of states from given force constants (12 atoms): 1 s on 4 vCPUs (AMD EPYC).", "phonopy, phonon dispersion from given force constants (12 atoms): 1 s on 4 vCPUs (AMD EPYC).", "Together these used 24 vCPU-hours."]}}